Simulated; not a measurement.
{"formula": "Y3AgAl2", "space_group": "P4/mmm", "property": "optical response and colour of a metal", "method": {"name": "r²SCAN", "program": "dft", "known_error": "In our tests on 21 metals, its reflectance near 633 nm missed the measured one by 4 percentage points in the median, but by 19 to 28 in copper, TiN and AuAl₂, and in an earlier test by 38 in VN."}, "notes": ["The spectrum is that of independent particles, without local fields or spin–orbit coupling. The free electrons' damping isn't calculated, but taken as 0.1 eV. The transitions between bands are smeared by 0.1 eV, and their lifetimes, which would smooth peaks and dips, are left out.", "A reflectance is a flat surface's at normal incidence, and the colour is that of its mirror reflection in daylight. They and ε are means over polarisations. The film is free-standing and has that mean ε, and the sunlight is AM1.5G. The sphere is far smaller than the wavelength, and a value for a range is a mean over photon energy. The dip is the lowest clear local minimum from 390 to 750 nm, and its place is only rough.", "The lowest plasmon is taken as the first energy at which ε₁ rises through zero with an ε₂ under 2, or under 5 if that zero is sharp. The strongest peak of energy loss can lie far higher. Over 8 eV ε₁ often grazes zero, so the plasmon can be many eV wide, and another zero could have counted. Its energy hasn't been tested against measurement."], "structure": {"cell": {"a": 3.527, "c": 11.401}, "sites": [["Y", "1a", 0, 0, 0], ["Y", "2g", 0, 0, 0.3337], ["Ag", "1d", 0.5, 0.5, 0.5], ["Al", "2h", 0.5, 0.5, 0.1694]], "relaxed_in": "r²SCAN", "starting_structure": "a calculated one from the Alexandria database"}, "values": {"unscreened_plasma_energy_of_free_electrons_eV": 3.12, "polarisation_of_plasmon_and_onset": "none, as they are those of the mean ε", "lowest_plasmon_eV": 12.7, "interband_onset_eV": null, "reflectance_percent": {"450 nm": 55, "550 nm": 60, "633 nm": 57, "650 nm": 57}, "permittivity_at_633_nm": {"ε1": 1.2, "ε2": 25}, "dip_in_reflectance": {"wavelength_nm": 440, "reflectance_percent": 54}, "interband_ε2": {"0.5 eV": 30, "0.75 eV": 24, "1 eV": 26, "1.25 eV": 27, "1.5 eV": 28, "2 eV": 25, "3 eV": 14, "5 eV": 4.7}, "colour_CIELAB": {"L*": 81, "a*": -3, "b*": 3, "C*": 4}, "sunlight_absorbed_by_an_opaque_piece_percent": 44, "daylight_through_a_10_nm_film_percent": 19, "width_of_hyperbolic_range_eV": 0.0, "absorption_of_a_small_sphere_in_water_um2_per_um3": {"400 to 700 nm": 15, "700 to 1350 nm": 4.3}, "mean_interband_ε2_from_800_to_2500_nm": 26}, "ground_state": {"method": "r²SCAN", "program": "dft", "energy_above_hull_meV_per_atom": 27, "magnetic_order": "none"}, "notes_on_the_results": {"notes": ["The mean ε₁ first rises through zero at 0.63 eV, but with an ε₂ of 29 that is too damped to count as a plasmon. The lowest zero that is sharp, or has little loss, is the plasmon at 12.70 eV.", "Up to 8 eV, the mean ε₂ of the transitions between bands has local peaks of 29 at 1.6 eV and 6.1 at 6.4 eV. It is already over 1 at 0.3 eV, the lowest energy that is looked at, so no onset is given. A clear window, in which it stays under 1 just above the plasmon, is looked for only where the plasmon lies under 5 eV.", "At 633 nm, by axis, ε is 3.2 + 25i across c and −3.0 + 25i along c. Depending on the polarisation, it reflects 55% across c and 59% along c, a contrast of 4 points.", "The absorption of a small sphere of it in water has no strong, clear peak between 0.5 and 5 eV, but rises to 94 μm² per μm³ by 5 eV. The sphere's plasmon needs ε₁ near −3.5 and a small ε₂.", "From 5.05 eV to 6.01 eV, ε₁ is negative for one polarisation and positive for another, and that is the widest of several such stretches. But to count as hyperbolic it has to be larger in size than ε₂ in both, and no such range is 0.05 eV wide. Within that stretch it comes nearest at 5.40 eV, where ε is −1.9 + 4.5i across c and 1.2 + 4.9i along c."]}, "run_times": {"this_property": ["r²SCAN single point with independent-particle optics (6 atoms, 432 k-points, 87 bands, k·p interpolation between the k-points): 49 s on 4 vCPUs (AMD EPYC)."]}}